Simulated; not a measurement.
{"material": "amorphous Hf₀.₈Sr₀.₂O₁.₁N₀.₄₇ on GaN", "family": "amorphous insulators on GaN and silicon carbide", "design": {"channel": "GaN", "host": "Hf", "guest": "Sr", "share": 0.2, "nitrogen": 0.3}, "what": "one periodic stack of amorphous Hf₀.₈Sr₀.₂O₁.₁N₀.₄₇ and GaN(0001), with two interfaces", "formula": "Ga120Hf34Sr8H18N142O52", "method": "Quenched from the melt with the learned potential PET-MAD, and partly relaxed in r²SCAN with the channel's inner planes held. The barriers use this stack's line-up, HSE06 edges for the channel, and dielectric-dependent PBE0 edges for the vibrating glass. The channel is two mirrored halves, whose backs are capped with hydrogen and face each other across a gap.", "check_against_measurements": {"summary": "Barriers for holes were compared with 18 photoemission values from three groups, mostly of simple oxides on GaN. A change of insulator within one group's values was 0.63 eV off, against 1.03 eV for predicting no change, but among the metal oxides alone it was hardly better than predicting no change. Barriers for electrons failed the same check (1.6 eV off, no better than no change), and oxynitrides, the interface's own dipole and the other properties are unchecked.", "properties": {"barrier for holes": {"bar": "missed, with an error in a change of 0.63 eV, where 0.5 was allowed and predicting no change gives 1.03", "least_change_taken_as_resolved": "0.65 eV"}}, "failed": {"barrier for electrons": "an error in a change of 1.63 eV, against a bar of 0.50 and 1.60 for predicting no change"}}, "known_limit": "Against 12 measured cases on GaN and SiC, ten of this method's conduction edges were within about 0.8 eV, as often high as low. MgO's was about 3 eV too low, and that of an oxide of Al and Ti 1.5 eV too high. So a change in the barrier for electrons between insulators was no better than predicting none.", "caveats": ["By our own rule, a cell is partly crystallised if its cations' strongest Bragg peak is over half a perfect crystal's. Glassy ones have 0.15 to 0.4 of it, and some lie between.", "The hybrid's gaps of these glasses can miss those of real films by about 2 eV either way. Silica's is 9.9 eV against a measured 8.9 (Afanas'ev and Stesmans, 2000), and MgO's barriers on GaN are 2.3 eV for holes and 0.1 for electrons, against a measured 1.2 and 2.8 (Supardan and colleagues, 2019)."], "against_photoemission": "This very pair wasn't compared. In the check's HfO₂ on GaN, the barrier for holes is 0.31 eV above the median of 2 series of measurements (whose values span 1.3 eV). Nitrogen moves the valence edge, and this design may miss by another amount.", "quench_ps": 14.1, "partly_crystallised": false, "strongest_bragg_peak_of_the_cations": 0.369, "barriers_ev": {"electrons": 0.66, "holes": 0.593}, "r2scan_gap_at_one_k_point_ev": 2.183, "largest_force_left_ev_angstrom": 0.108, "structure_from_learned_potential": {"lattice_angstrom": [[9.567, 5.524, 0.0], [-9.567, 5.524, 0.0], [0.0, 0.0, 46.781]], "sites_fractional": [["Ga", 0.9983, 0.5074, 0.599], ["Ga", 0.1646, 0.8287, 0.5971], ["Ga", 0.9978, 0.9939, 0.6008], ["Ga", 0.1616, 0.3289, 0.6001], ["Ga", 0.3305, 0.6609, 0.6015], ["Ga", 0.3312, 0.1613, 0.6051], ["Ga", 0.4965, 0.4937, 0.5978], ["Ga", 0.6627, 0.8296, 0.5982], ["Ga", 0.4968, 0.9929, 0.6013], ["Ga", 0.6693, 0.329, 0.5978], ["Ga", 0.8299, 0.6611, 0.5973], ["Ga", 0.8289, 0.1616, 0.5985], ["N", 0.1703, 0.6655, 0.5852], ["N", 0.3335, 0.9997, 0.5875], ["N", 0.1667, 0.1621, 0.5873], ["N", 0.3304, 0.4952, 0.586], ["N", 0.4953, 0.8284, 0.5861], ["N", 0.4959, 0.325, 0.5873], ["N", 0.6621, 0.6625, 0.5857], ["N", 0.8324, 0.9957, 0.5856], ["N", 0.6605, 0.1578, 0.586], ["N", 0.8305, 0.497, 0.5836], ["N", 0.9974, 0.8294, 0.5855], ["N", 0.996, 0.334, 0.587], ["Ga", 0.1677, 0.6663, 0.5438], ["Ga", 0.3344, 0.0015, 0.545], ["Ga", 0.1675, 0.166, 0.5452], ["Ga", 0.3326, 0.4998, 0.5443], ["Ga", 0.4987, 0.8328, 0.5445], ["Ga", 0.4984, 0.331, 0.5448], ["Ga", 0.666, 0.6663, 0.5437], ["Ga", 0.8339, 0.9995, 0.5441], ["Ga", 0.6655, 0.1648, 0.5441], ["Ga", 0.8334, 0.4996, 0.543], ["Ga", 0.9997, 0.8336, 0.5438], ["Ga", 0.9998, 0.3337, 0.5446], ["N", 0.0, 0.5, 0.5306], ["N", 0.1667, 0.8333, 0.5306], ["N", 0.0, 0.0, 0.5306], ["N", 0.1667, 0.3333, 0.5306], ["N", 0.3333, 0.6667, 0.5306], ["N", 0.3333, 0.1667, 0.5306], ["N", 0.5, 0.5, 0.5306], ["N", 0.6667, 0.8333, 0.5306], ["N", 0.5, 0.0, 0.5306], ["N", 0.6667, 0.3333, 0.5306], ["N", 0.8333, 0.6667, 0.5306], ["N", 0.8333, 0.1667, 0.5306], ["Ga", 0.0, 0.5, 0.4887], ["Ga", 0.1667, 0.8333, 0.4887], ["Ga", 0.0, 0.0, 0.4887], ["Ga", 0.1667, 0.3333, 0.4887], ["Ga", 0.3333, 0.6667, 0.4887], ["Ga", 0.3333, 0.1667, 0.4887], ["Ga", 0.5, 0.5, 0.4887], ["Ga", 0.6667, 0.8333, 0.4887], ["Ga", 0.5, 0.0, 0.4887], ["Ga", 0.6667, 0.3333, 0.4887], ["Ga", 0.8333, 0.6667, 0.4887], ["Ga", 0.8333, 0.1667, 0.4887], ["N", 0.1667, 0.6667, 0.475], ["N", 0.3333, 1.0, 0.475], ["N", 0.1667, 0.1667, 0.475], ["N", 0.3333, 0.5, 0.475], ["N", 0.5, 0.8333, 0.475], ["N", 0.5, 0.3333, 0.475], ["N", 0.6667, 0.6667, 0.475], ["N", 0.8333, 1.0, 0.475], ["N", 0.6667, 0.1667, 0.475], ["N", 0.8333, 0.5, 0.475], ["N", 0.0, 0.8333, 0.475], ["N", 1.0, 0.3333, 0.475], ["Ga", 0.1667, 0.6667, 0.4332], ["Ga", 0.3333, 1.0, 0.4332], ["Ga", 0.1667, 0.1667, 0.4332], ["Ga", 0.3333, 0.5, 0.4332], ["Ga", 0.5, 0.8333, 0.4332], ["Ga", 0.5, 0.3333, 0.4332], ["Ga", 0.6667, 0.6667, 0.4332], ["Ga", 0.8333, 1.0, 0.4332], ["Ga", 0.6667, 0.1667, 0.4332], ["Ga", 0.8333, 0.5, 0.4332], ["Ga", 0.0, 0.8333, 0.4332], ["Ga", 1.0, 0.3333, 0.4332], ["N", 0.0, 0.5, 0.4195], ["N", 0.1667, 0.8333, 0.4195], ["N", 0.0, 0.0, 0.4195], ["N", 0.1667, 0.3333, 0.4195], ["N", 0.3333, 0.6667, 0.4195], ["N", 0.3333, 0.1667, 0.4195], ["N", 0.5, 0.5, 0.4195], ["N", 0.6667, 0.8333, 0.4195], ["N", 0.5, 0.0, 0.4195], ["N", 0.6667, 0.3333, 0.4195], ["N", 0.8333, 0.6667, 0.4195], ["N", 0.8333, 0.1667, 0.4195], ["Ga", 0.0, 0.5, 0.3777], ["Ga", 0.1667, 0.8333, 0.3777], ["Ga", 0.0, 0.0, 0.3777], ["Ga", 0.1667, 0.3333, 0.3777], ["Ga", 0.3333, 0.6667, 0.3777], ["Ga", 0.3333, 0.1667, 0.3777], ["Ga", 0.5, 0.5, 0.3777], ["Ga", 0.6667, 0.8333, 0.3777], ["Ga", 0.5, 0.0, 0.3777], ["Ga", 0.6667, 0.3333, 0.3777], ["Ga", 0.8333, 0.6667, 0.3777], ["Ga", 0.8333, 0.1667, 0.3777], ["N", 0.1667, 0.6667, 0.364], ["N", 0.3333, 1.0, 0.364], ["N", 0.1667, 0.1667, 0.364], ["N", 0.3333, 0.5, 0.364], ["N", 0.5, 0.8333, 0.364], ["N", 0.5, 0.3333, 0.364], ["N", 0.6667, 0.6667, 0.364], ["N", 0.8333, 1.0, 0.364], ["N", 0.6667, 0.1667, 0.364], ["N", 0.8333, 0.5, 0.364], ["N", 0.0, 0.8333, 0.364], ["N", 1.0, 0.3333, 0.364], ["H", 0.3333, 1.0, 0.3422], ["H", 0.1667, 0.1667, 0.3422], ["H", 0.3333, 0.5, 0.3422], ["H", 0.5, 0.8333, 0.3422], ["H", 0.6667, 0.6667, 0.3422], ["H", 0.6667, 0.1667, 0.3422], ["H", 0.8333, 0.5, 0.3422], ["H", 0.0, 0.8333, 0.3422], ["H", 1.0, 0.3333, 0.3422], ["Ga", 0.9973, 0.5033, 0.999], ["Ga", 0.1713, 0.8358, 0.0001], ["Ga", 0.0037, 0.0055, 0.0026], ["Ga", 0.167, 0.3371, 0.001], ["Ga", 0.3357, 0.6699, 0.9991], ["Ga", 0.3385, 0.1737, 0.001], ["Ga", 0.504, 0.5084, 0.0016], ["Ga", 0.6727, 0.8416, 0.9986], ["Ga", 0.5042, 0.0043, 0.9989], ["Ga", 0.6681, 0.3388, 0.0008], ["Ga", 0.8369, 0.6715, 0.0003], ["Ga", 0.8384, 0.1737, 0.9996], ["N", 0.1694, 0.6691, 0.0128], ["N", 0.3375, 0.0038, 0.0135], ["N", 0.1704, 0.1705, 0.0149], ["N", 0.3366, 0.5072, 0.0143], ["N", 0.503, 0.8371, 0.0126], ["N", 0.5026, 0.3406, 0.0145], ["N", 0.6715, 0.675, 0.0136], ["N", 0.8363, 0.0053, 0.014], ["N", 0.6682, 0.1705, 0.0134], ["N", 0.8326, 0.5045, 0.0142], ["N", 0.0052, 0.8362, 0.0139], ["N", 0.0006, 0.3392, 0.0141], ["Ga", 0.1671, 0.6666, 0.055], ["Ga", 0.3341, 0.0003, 0.0553], ["Ga", 0.1675, 0.1675, 0.056], ["Ga", 0.3337, 0.5013, 0.0556], ["Ga", 0.5004, 0.8337, 0.0548], ["Ga", 0.5005, 0.3343, 0.0559], ["Ga", 0.6676, 0.6681, 0.0554], ["Ga", 0.8332, 0.0006, 0.0555], ["Ga", 0.6669, 0.1669, 0.0551], ["Ga", 0.8334, 0.5005, 0.0555], ["Ga", 0.0009, 0.8332, 0.0556], ["Ga", 0.9998, 0.334, 0.0553], ["N", 0.0, 0.5, 0.0692], ["N", 0.1667, 0.8333, 0.0692], ["N", 0.0, 0.0, 0.0692], ["N", 0.1667, 0.3333, 0.0692], ["N", 0.3333, 0.6667, 0.0692], ["N", 0.3333, 0.1667, 0.0692], ["N", 0.5, 0.5, 0.0692], ["N", 0.6667, 0.8333, 0.0692], ["N", 0.5, 0.0, 0.0692], ["N", 0.6667, 0.3333, 0.0692], ["N", 0.8333, 0.6667, 0.0692], ["N", 0.8333, 0.1667, 0.0692], ["Ga", 0.0, 0.5, 0.111], ["Ga", 0.1667, 0.8333, 0.111], ["Ga", 0.0, 0.0, 0.111], ["Ga", 0.1667, 0.3333, 0.111], ["Ga", 0.3333, 0.6667, 0.111], ["Ga", 0.3333, 0.1667, 0.111], ["Ga", 0.5, 0.5, 0.111], ["Ga", 0.6667, 0.8333, 0.111], ["Ga", 0.5, 0.0, 0.111], ["Ga", 0.6667, 0.3333, 0.111], ["Ga", 0.8333, 0.6667, 0.111], ["Ga", 0.8333, 0.1667, 0.111], ["N", 0.1667, 0.6667, 0.1247], ["N", 0.3333, 1.0, 0.1247], ["N", 0.1667, 0.1667, 0.1247], ["N", 0.3333, 0.5, 0.1247], ["N", 0.5, 0.8333, 0.1247], ["N", 0.5, 0.3333, 0.1247], ["N", 0.6667, 0.6667, 0.1247], ["N", 0.8333, 1.0, 0.1247], ["N", 0.6667, 0.1667, 0.1247], ["N", 0.8333, 0.5, 0.1247], ["N", 0.0, 0.8333, 0.1247], ["N", 1.0, 0.3333, 0.1247], ["Ga", 0.1667, 0.6667, 0.1666], ["Ga", 0.3333, 1.0, 0.1666], ["Ga", 0.1667, 0.1667, 0.1666], ["Ga", 0.3333, 0.5, 0.1666], ["Ga", 0.5, 0.8333, 0.1666], ["Ga", 0.5, 0.3333, 0.1666], ["Ga", 0.6667, 0.6667, 0.1666], ["Ga", 0.8333, 1.0, 0.1666], ["Ga", 0.6667, 0.1667, 0.1666], ["Ga", 0.8333, 0.5, 0.1666], ["Ga", 0.0, 0.8333, 0.1666], ["Ga", 1.0, 0.3333, 0.1666], ["N", 0.0, 0.5, 0.1802], ["N", 0.1667, 0.8333, 0.1802], ["N", 0.0, 0.0, 0.1802], ["N", 0.1667, 0.3333, 0.1802], ["N", 0.3333, 0.6667, 0.1802], ["N", 0.3333, 0.1667, 0.1802], ["N", 0.5, 0.5, 0.1802], ["N", 0.6667, 0.8333, 0.1802], ["N", 0.5, 0.0, 0.1802], ["N", 0.6667, 0.3333, 0.1802], ["N", 0.8333, 0.6667, 0.1802], ["N", 0.8333, 0.1667, 0.1802], ["Ga", 0.0, 0.5, 0.2221], ["Ga", 0.1667, 0.8333, 0.2221], ["Ga", 0.0, 0.0, 0.2221], ["Ga", 0.1667, 0.3333, 0.2221], ["Ga", 0.3333, 0.6667, 0.2221], ["Ga", 0.3333, 0.1667, 0.2221], ["Ga", 0.5, 0.5, 0.2221], ["Ga", 0.6667, 0.8333, 0.2221], ["Ga", 0.5, 0.0, 0.2221], ["Ga", 0.6667, 0.3333, 0.2221], ["Ga", 0.8333, 0.6667, 0.2221], ["Ga", 0.8333, 0.1667, 0.2221], ["N", 0.1667, 0.6667, 0.2358], ["N", 0.3333, 1.0, 0.2358], ["N", 0.1667, 0.1667, 0.2358], ["N", 0.3333, 0.5, 0.2358], ["N", 0.5, 0.8333, 0.2358], ["N", 0.5, 0.3333, 0.2358], ["N", 0.6667, 0.6667, 0.2358], ["N", 0.8333, 1.0, 0.2358], ["N", 0.6667, 0.1667, 0.2358], ["N", 0.8333, 0.5, 0.2358], ["N", 0.0, 0.8333, 0.2358], ["N", 1.0, 0.3333, 0.2358], ["H", 0.3333, 1.0, 0.2576], ["H", 0.1667, 0.1667, 0.2576], ["H", 0.3333, 0.5, 0.2576], ["H", 0.5, 0.8333, 0.2576], ["H", 0.6667, 0.6667, 0.2576], ["H", 0.6667, 0.1667, 0.2576], ["H", 0.8333, 0.5, 0.2576], ["H", 0.0, 0.8333, 0.2576], ["H", 1.0, 0.3333, 0.2576], ["Hf", 0.5373, 0.8431, 0.7806], ["O", 0.1969, 0.8549, 0.9591], ["O", 0.6085, 0.3784, 0.8492], ["O", 0.8117, 0.1424, 0.638], ["Hf", 0.2115, 0.1596, 0.7766], ["Hf", 0.1133, 0.2772, 0.7265], ["N", 0.17, 0.0706, 0.8608], ["O", 0.341, 0.0193, 0.9135], ["Hf", 0.033, 0.936, 0.8274], ["N", 0.1663, 0.3275, 0.6404], ["O", 0.682, 0.2291, 0.7968], ["N", 0.071, 0.1113, 0.8073], ["O", 0.4759, 0.6276, 0.6918], ["O", 0.9986, 0.8285, 0.7887], ["Hf", 0.408, 0.2468, 0.8418], ["O", 0.6873, 0.7055, 0.9099], ["O", 0.5966, 0.0214, 0.7582], ["O", 0.2162, 0.5194, 0.7199], ["O", 0.1554, 0.8242, 0.6374], ["Hf", 0.7514, 0.3895, 0.8225], ["O", 0.0177, 0.9116, 0.91], ["O", 0.3453, 0.6887, 0.957], ["N", 0.5535, 0.6081, 0.7899], ["N", 0.0629, 0.294, 0.8826], ["Sr", 0.8874, 0.1797, 0.7991], ["N", 0.1439, 0.8144, 0.8374], ["N", 0.0848, 0.088, 0.7394], ["Hf", 0.6629, 0.4682, 0.658], ["O", 0.4691, 0.957, 0.6421], ["Hf", 0.6765, 0.706, 0.7117], ["Hf", 0.5203, 0.1741, 0.9386], ["O", 0.687, 0.2017, 0.9116], ["O", 0.4006, 0.9086, 0.7956], ["N", 0.4178, 0.2423, 0.7998], ["N", 0.9938, 0.568, 0.6934], ["N", 0.3031, 0.3616, 0.7579], ["Hf", 0.8292, 0.9993, 0.6586], ["O", 0.207, 0.1844, 0.9153], ["O", 0.8353, 0.7813, 0.7428], ["O", 0.5035, 0.7673, 0.8255], ["O", 0.701, 0.3431, 0.6364], ["N", 0.107, 0.7198, 0.7503], ["Sr", 0.8137, 0.5079, 0.9294], ["Hf", 0.1474, 0.1608, 0.6612], ["Hf", 0.5169, 0.6759, 0.9332], ["O", 0.9767, 0.1556, 0.689], ["O", 0.9796, 0.5195, 0.9611], ["Hf", 0.0865, 0.621, 0.8578], ["N", 0.1344, 0.8764, 0.6955], ["O", 0.5099, 0.8406, 0.9113], ["O", 0.5016, 0.5246, 0.9613], ["O", 0.7007, 0.8872, 0.6923], ["O", 0.0093, 0.9905, 0.9627], ["O", 0.9567, 0.2664, 0.7482], ["Hf", 0.0672, 0.8898, 0.7366], ["O", 0.735, 0.5163, 0.7889], ["Hf", 0.1785, 0.016, 0.9413], ["Hf", 0.843, 0.8366, 0.9372], ["Hf", 0.4904, 0.8036, 0.6651], ["N", 0.8302, 0.0407, 0.8995], ["Hf", 0.2971, 0.9513, 0.6633], ["O", 0.8321, 0.1661, 0.9606], ["O", 0.2344, 0.5719, 0.8482], ["Sr", 0.8037, 0.4761, 0.7308], ["N", 0.3166, 0.1364, 0.6484], ["O", 0.6343, 0.3615, 0.6924], ["O", 0.8396, 0.6908, 0.9605], ["O", 0.3336, 0.6443, 0.777], ["N", 0.3471, 0.6477, 0.6419], ["Hf", 0.7757, 0.7436, 0.7892], ["Hf", 0.3425, 0.4804, 0.6606], ["O", 0.8042, 0.2465, 0.8447], ["Hf", 0.1732, 0.6834, 0.7132], ["Hf", 0.8573, 0.2559, 0.8835], ["Hf", 0.5278, 0.4185, 0.7737], ["O", 0.2665, 0.3203, 0.6928], ["O", 0.4978, 0.475, 0.6399], ["Hf", 0.7014, 0.0285, 0.9345], ["O", 0.2116, 0.7563, 0.8945], ["N", 0.3613, 0.5065, 0.9097], ["Hf", 0.2569, 0.9487, 0.871], ["O", 0.6566, 0.841, 0.6382], ["O", 0.9499, 0.4752, 0.8885], ["Sr", 0.4116, 0.2319, 0.7108], ["N", 0.3519, 0.1821, 0.9601], ["O", 0.7849, 0.6461, 0.6881], ["N", 0.6847, 0.854, 0.9575], ["N", 0.9865, 0.988, 0.6415], ["Hf", 0.2571, 0.4374, 0.8733], ["O", 0.5581, 0.2768, 0.7501], ["O", 0.6507, 0.3377, 0.9612], ["Hf", 0.0434, 0.1005, 0.89], ["Hf", 0.3425, 0.8401, 0.9317], ["Sr", 0.115, 0.475, 0.9323], ["Hf", 0.3904, 0.5649, 0.7415], ["Hf", 0.4957, 0.1108, 0.7771], ["O", 0.3602, 0.834, 0.692], ["Hf", 0.9838, 0.6947, 0.6635], ["O", 0.0013, 0.5541, 0.6366], ["O", 0.4282, 0.0842, 0.8535], ["O", 0.8161, 0.6442, 0.6367], ["Sr", 0.9404, 0.3567, 0.6634], ["Sr", 0.6614, 0.8279, 0.8669], ["O", 0.5585, 0.7655, 0.7419], ["Hf", 0.191, 0.8199, 0.7876], ["O", 0.9542, 0.5226, 0.8268], ["O", 0.5607, 0.521, 0.7334], ["N", 0.51, 0.0079, 0.9568], ["O", 0.3624, 0.4139, 0.8413], ["Hf", 0.3875, 0.5787, 0.813], ["N", 0.2595, 0.0031, 0.7647], ["O", 0.8258, 0.8092, 0.8313], ["Hf", 0.3307, 0.3517, 0.9419], ["N", 0.1818, 0.3456, 0.9621], ["O", 0.7457, 0.913, 0.7861], ["Sr", 0.7991, 0.0251, 0.7352]]}, "structure_after_r2scan": {"lattice_angstrom": [[9.567, 5.524, 0.0], [-9.567, 5.524, 0.0], [0.0, 0.0, 46.781]], "sites_fractional": [["Ga", 0.9979, 0.5065, 0.599], ["Ga", 0.1637, 0.8275, 0.5973], ["Ga", 0.9972, 0.9931, 0.6008], ["Ga", 0.1622, 0.3283, 0.5999], ["Ga", 0.3315, 0.6606, 0.6014], ["Ga", 0.331, 0.16, 0.6052], ["Ga", 0.4969, 0.4927, 0.5981], ["Ga", 0.6626, 0.8299, 0.5981], ["Ga", 0.4962, 0.9917, 0.6014], ["Ga", 0.6687, 0.3283, 0.598], ["Ga", 0.8297, 0.66, 0.5972], ["Ga", 0.8288, 0.1613, 0.5986], ["N", 0.1702, 0.665, 0.5853], ["N", 0.3328, 0.9982, 0.5875], ["N", 0.1668, 0.1611, 0.5872], ["N", 0.3314, 0.4948, 0.5859], ["N", 0.4953, 0.8283, 0.5859], ["N", 0.4958, 0.3245, 0.5872], ["N", 0.6619, 0.6621, 0.5858], ["N", 0.8323, 0.9957, 0.5854], ["N", 0.6603, 0.1572, 0.586], ["N", 0.83, 0.4959, 0.5836], ["N", 0.997, 0.8283, 0.5854], ["N", 0.996, 0.3336, 0.5869], ["Ga", 0.1678, 0.6663, 0.544], ["Ga", 0.3343, 0.0014, 0.5452], ["Ga", 0.1676, 0.1658, 0.5453], ["Ga", 0.3328, 0.4998, 0.5444], ["Ga", 0.4987, 0.8329, 0.5445], ["Ga", 0.4983, 0.3309, 0.5449], ["Ga", 0.6658, 0.6662, 0.5439], ["Ga", 0.8339, 0.9997, 0.5441], ["Ga", 0.6653, 0.1647, 0.5443], ["Ga", 0.8333, 0.4995, 0.5431], ["Ga", 0.9997, 0.8335, 0.5439], ["Ga", 0.9998, 0.3338, 0.5447], ["N", 0.0, 0.5, 0.5306], ["N", 0.1667, 0.8333, 0.5306], ["N", 0.0, 0.0, 0.5306], ["N", 0.1667, 0.3333, 0.5306], ["N", 0.3333, 0.6667, 0.5306], ["N", 0.3333, 0.1667, 0.5306], ["N", 0.5, 0.5, 0.5306], ["N", 0.6667, 0.8333, 0.5306], ["N", 0.5, 0.0, 0.5306], ["N", 0.6667, 0.3333, 0.5306], ["N", 0.8333, 0.6667, 0.5306], ["N", 0.8333, 0.1667, 0.5306], ["Ga", 0.0, 0.5, 0.4887], ["Ga", 0.1667, 0.8333, 0.4887], ["Ga", 0.0, 0.0, 0.4887], ["Ga", 0.1667, 0.3333, 0.4887], ["Ga", 0.3333, 0.6667, 0.4887], ["Ga", 0.3333, 0.1667, 0.4887], ["Ga", 0.5, 0.5, 0.4887], ["Ga", 0.6667, 0.8333, 0.4887], ["Ga", 0.5, 0.0, 0.4887], ["Ga", 0.6667, 0.3333, 0.4887], ["Ga", 0.8333, 0.6667, 0.4887], ["Ga", 0.8333, 0.1667, 0.4887], ["N", 0.1667, 0.6667, 0.475], ["N", 0.3333, 1.0, 0.475], ["N", 0.1667, 0.1667, 0.475], ["N", 0.3333, 0.5, 0.475], ["N", 0.5, 0.8333, 0.475], ["N", 0.5, 0.3333, 0.475], ["N", 0.6667, 0.6667, 0.475], ["N", 0.8333, 1.0, 0.475], ["N", 0.6667, 0.1667, 0.475], ["N", 0.8333, 0.5, 0.475], ["N", 0.0, 0.8333, 0.475], ["N", 1.0, 0.3333, 0.475], ["Ga", 0.1667, 0.6667, 0.4332], ["Ga", 0.3333, 1.0, 0.4332], ["Ga", 0.1667, 0.1667, 0.4332], ["Ga", 0.3333, 0.5, 0.4332], ["Ga", 0.5, 0.8333, 0.4332], ["Ga", 0.5, 0.3333, 0.4332], ["Ga", 0.6667, 0.6667, 0.4332], ["Ga", 0.8333, 1.0, 0.4332], ["Ga", 0.6667, 0.1667, 0.4332], ["Ga", 0.8333, 0.5, 0.4332], ["Ga", 0.0, 0.8333, 0.4332], ["Ga", 1.0, 0.3333, 0.4332], ["N", 0.0, 0.5, 0.4195], ["N", 0.1667, 0.8333, 0.4195], ["N", 0.0, 0.0, 0.4195], ["N", 0.1667, 0.3333, 0.4195], ["N", 0.3333, 0.6667, 0.4195], ["N", 0.3333, 0.1667, 0.4195], ["N", 0.5, 0.5, 0.4195], ["N", 0.6667, 0.8333, 0.4195], ["N", 0.5, 0.0, 0.4195], ["N", 0.6667, 0.3333, 0.4195], ["N", 0.8333, 0.6667, 0.4195], ["N", 0.8333, 0.1667, 0.4195], ["Ga", 0.0, 0.5, 0.3777], ["Ga", 0.1667, 0.8333, 0.3777], ["Ga", 0.0, 0.0, 0.3777], ["Ga", 0.1667, 0.3333, 0.3777], ["Ga", 0.3333, 0.6667, 0.3777], ["Ga", 0.3333, 0.1667, 0.3777], ["Ga", 0.5, 0.5, 0.3777], ["Ga", 0.6667, 0.8333, 0.3777], ["Ga", 0.5, 0.0, 0.3777], ["Ga", 0.6667, 0.3333, 0.3777], ["Ga", 0.8333, 0.6667, 0.3777], ["Ga", 0.8333, 0.1667, 0.3777], ["N", 0.1667, 0.6667, 0.364], ["N", 0.3333, 1.0, 0.364], ["N", 0.1667, 0.1667, 0.364], ["N", 0.3333, 0.5, 0.364], ["N", 0.5, 0.8333, 0.364], ["N", 0.5, 0.3333, 0.364], ["N", 0.6667, 0.6667, 0.364], ["N", 0.8333, 1.0, 0.364], ["N", 0.6667, 0.1667, 0.364], ["N", 0.8333, 0.5, 0.364], ["N", 0.0, 0.8333, 0.364], ["N", 1.0, 0.3333, 0.364], ["H", 0.3333, 1.0, 0.3422], ["H", 0.1667, 0.1667, 0.3422], ["H", 0.3333, 0.5, 0.3422], ["H", 0.5, 0.8333, 0.3422], ["H", 0.6667, 0.6667, 0.3422], ["H", 0.6667, 0.1667, 0.3422], ["H", 0.8333, 0.5, 0.3422], ["H", 0.0, 0.8333, 0.3422], ["H", 1.0, 0.3333, 0.3422], ["Ga", 0.9972, 0.5033, 0.9991], ["Ga", 0.1712, 0.8361, 1.0], ["Ga", 0.0038, 0.0053, 0.0027], ["Ga", 0.167, 0.3373, 0.0007], ["Ga", 0.3354, 0.67, 0.9991], ["Ga", 0.3383, 0.1736, 0.0008], ["Ga", 0.504, 0.5084, 0.0014], ["Ga", 0.6727, 0.8417, 0.9986], ["Ga", 0.5042, 0.0045, 0.9987], ["Ga", 0.6676, 0.3383, 0.0007], ["Ga", 0.8365, 0.6711, 0.0007], ["Ga", 0.8384, 0.1735, 0.9995], ["N", 0.1695, 0.6696, 0.0128], ["N", 0.3376, 0.0038, 0.0134], ["N", 0.1705, 0.1707, 0.0148], ["N", 0.3367, 0.5075, 0.0142], ["N", 0.5028, 0.8372, 0.0125], ["N", 0.5026, 0.3408, 0.0144], ["N", 0.6713, 0.6748, 0.0137], ["N", 0.8367, 0.0056, 0.014], ["N", 0.6686, 0.1706, 0.0133], ["N", 0.8324, 0.5041, 0.0142], ["N", 0.0052, 0.836, 0.0139], ["N", 0.0007, 0.3391, 0.014], ["Ga", 0.1671, 0.6667, 0.055], ["Ga", 0.3342, 0.0005, 0.0552], ["Ga", 0.1676, 0.1676, 0.0559], ["Ga", 0.3336, 0.5013, 0.0556], ["Ga", 0.5003, 0.8338, 0.0548], ["Ga", 0.5004, 0.3343, 0.0558], ["Ga", 0.6674, 0.6681, 0.0554], ["Ga", 0.8332, 0.0007, 0.0555], ["Ga", 0.6669, 0.1669, 0.0551], ["Ga", 0.8333, 0.5003, 0.0556], ["Ga", 0.0009, 0.8333, 0.0557], ["Ga", 0.9997, 0.334, 0.0553], ["N", 0.0, 0.5, 0.0692], ["N", 0.1667, 0.8333, 0.0692], ["N", 0.0, 0.0, 0.0692], ["N", 0.1667, 0.3333, 0.0692], ["N", 0.3333, 0.6667, 0.0692], ["N", 0.3333, 0.1667, 0.0692], ["N", 0.5, 0.5, 0.0692], ["N", 0.6667, 0.8333, 0.0692], ["N", 0.5, 0.0, 0.0692], ["N", 0.6667, 0.3333, 0.0692], ["N", 0.8333, 0.6667, 0.0692], ["N", 0.8333, 0.1667, 0.0692], ["Ga", 0.0, 0.5, 0.111], ["Ga", 0.1667, 0.8333, 0.111], ["Ga", 0.0, 0.0, 0.111], ["Ga", 0.1667, 0.3333, 0.111], ["Ga", 0.3333, 0.6667, 0.111], ["Ga", 0.3333, 0.1667, 0.111], ["Ga", 0.5, 0.5, 0.111], ["Ga", 0.6667, 0.8333, 0.111], ["Ga", 0.5, 0.0, 0.111], ["Ga", 0.6667, 0.3333, 0.111], ["Ga", 0.8333, 0.6667, 0.111], ["Ga", 0.8333, 0.1667, 0.111], ["N", 0.1667, 0.6667, 0.1247], ["N", 0.3333, 1.0, 0.1247], ["N", 0.1667, 0.1667, 0.1247], ["N", 0.3333, 0.5, 0.1247], ["N", 0.5, 0.8333, 0.1247], ["N", 0.5, 0.3333, 0.1247], ["N", 0.6667, 0.6667, 0.1247], ["N", 0.8333, 1.0, 0.1247], ["N", 0.6667, 0.1667, 0.1247], ["N", 0.8333, 0.5, 0.1247], ["N", 0.0, 0.8333, 0.1247], ["N", 1.0, 0.3333, 0.1247], ["Ga", 0.1667, 0.6667, 0.1666], ["Ga", 0.3333, 1.0, 0.1666], ["Ga", 0.1667, 0.1667, 0.1666], ["Ga", 0.3333, 0.5, 0.1666], ["Ga", 0.5, 0.8333, 0.1666], ["Ga", 0.5, 0.3333, 0.1666], ["Ga", 0.6667, 0.6667, 0.1666], ["Ga", 0.8333, 1.0, 0.1666], ["Ga", 0.6667, 0.1667, 0.1666], ["Ga", 0.8333, 0.5, 0.1666], ["Ga", 0.0, 0.8333, 0.1666], ["Ga", 1.0, 0.3333, 0.1666], ["N", 0.0, 0.5, 0.1802], ["N", 0.1667, 0.8333, 0.1802], ["N", 0.0, 0.0, 0.1802], ["N", 0.1667, 0.3333, 0.1802], ["N", 0.3333, 0.6667, 0.1802], ["N", 0.3333, 0.1667, 0.1802], ["N", 0.5, 0.5, 0.1802], ["N", 0.6667, 0.8333, 0.1802], ["N", 0.5, 0.0, 0.1802], ["N", 0.6667, 0.3333, 0.1802], ["N", 0.8333, 0.6667, 0.1802], ["N", 0.8333, 0.1667, 0.1802], ["Ga", 0.0, 0.5, 0.2221], ["Ga", 0.1667, 0.8333, 0.2221], ["Ga", 0.0, 0.0, 0.2221], ["Ga", 0.1667, 0.3333, 0.2221], ["Ga", 0.3333, 0.6667, 0.2221], ["Ga", 0.3333, 0.1667, 0.2221], ["Ga", 0.5, 0.5, 0.2221], ["Ga", 0.6667, 0.8333, 0.2221], ["Ga", 0.5, 0.0, 0.2221], ["Ga", 0.6667, 0.3333, 0.2221], ["Ga", 0.8333, 0.6667, 0.2221], ["Ga", 0.8333, 0.1667, 0.2221], ["N", 0.1667, 0.6667, 0.2358], ["N", 0.3333, 1.0, 0.2358], ["N", 0.1667, 0.1667, 0.2358], ["N", 0.3333, 0.5, 0.2358], ["N", 0.5, 0.8333, 0.2358], ["N", 0.5, 0.3333, 0.2358], ["N", 0.6667, 0.6667, 0.2358], ["N", 0.8333, 1.0, 0.2358], ["N", 0.6667, 0.1667, 0.2358], ["N", 0.8333, 0.5, 0.2358], ["N", 0.0, 0.8333, 0.2358], ["N", 1.0, 0.3333, 0.2358], ["H", 0.3333, 1.0, 0.2576], ["H", 0.1667, 0.1667, 0.2576], ["H", 0.3333, 0.5, 0.2576], ["H", 0.5, 0.8333, 0.2576], ["H", 0.6667, 0.6667, 0.2576], ["H", 0.6667, 0.1667, 0.2576], ["H", 0.8333, 0.5, 0.2576], ["H", 0.0, 0.8333, 0.2576], ["H", 1.0, 0.3333, 0.2576], ["Hf", 0.5354, 0.841, 0.7803], ["O", 0.1966, 0.8551, 0.959], ["O", 0.6063, 0.3768, 0.8489], ["O", 0.8144, 0.1428, 0.6379], ["Hf", 0.2086, 0.1574, 0.7764], ["Hf", 0.11, 0.275, 0.7261], ["N", 0.1682, 0.0667, 0.8604], ["O", 0.3406, 0.0183, 0.9131], ["Hf", 0.0308, 0.9322, 0.827], ["N", 0.1672, 0.3251, 0.64], ["O", 0.6849, 0.2333, 0.7955], ["N", 0.0707, 0.1102, 0.8074], ["O", 0.4743, 0.6254, 0.6912], ["O", 0.9968, 0.8262, 0.7884], ["Hf", 0.4059, 0.2462, 0.8409], ["O", 0.6864, 0.7052, 0.9103], ["O", 0.596, 0.0207, 0.7583], ["O", 0.2127, 0.5181, 0.7195], ["O", 0.1527, 0.822, 0.6374], ["Hf", 0.7508, 0.3883, 0.8225], ["O", 0.0136, 0.9118, 0.9102], ["O", 0.344, 0.6893, 0.9571], ["N", 0.5514, 0.6064, 0.7892], ["N", 0.0615, 0.293, 0.8819], ["Sr", 0.8838, 0.176, 0.7991], ["N", 0.143, 0.8117, 0.8371], ["N", 0.0788, 0.0854, 0.7394], ["Hf", 0.6641, 0.4674, 0.6586], ["O", 0.4663, 0.9542, 0.6417], ["Hf", 0.6737, 0.6999, 0.7121], ["Hf", 0.5196, 0.1737, 0.938], ["O", 0.6851, 0.2018, 0.9113], ["O", 0.3986, 0.9066, 0.7954], ["N", 0.4166, 0.2416, 0.7989], ["N", 0.9899, 0.5638, 0.6937], ["N", 0.2954, 0.3586, 0.7576], ["Hf", 0.8281, 0.9977, 0.6587], ["O", 0.206, 0.1844, 0.9148], ["O", 0.8307, 0.7847, 0.7431], ["O", 0.5033, 0.7658, 0.8255], ["O", 0.6948, 0.3388, 0.6365], ["N", 0.1008, 0.7138, 0.7505], ["Sr", 0.8134, 0.5058, 0.9294], ["Hf", 0.146, 0.1589, 0.6612], ["Hf", 0.5152, 0.6751, 0.9332], ["O", 0.9743, 0.1507, 0.6885], ["O", 0.9786, 0.517, 0.9612], ["Hf", 0.0859, 0.6196, 0.8578], ["N", 0.1325, 0.8684, 0.6959], ["O", 0.5091, 0.8403, 0.9115], ["O", 0.499, 0.5235, 0.9612], ["O", 0.698, 0.8819, 0.6922], ["O", 0.0102, 0.9881, 0.963], ["O", 0.9448, 0.269, 0.7446], ["Hf", 0.0629, 0.8866, 0.7373], ["O", 0.7341, 0.5144, 0.7884], ["Hf", 0.1776, 0.0151, 0.9407], ["Hf", 0.8419, 0.8338, 0.9378], ["Hf", 0.4914, 0.8028, 0.6654], ["N", 0.8279, 0.0435, 0.8985], ["Hf", 0.2949, 0.9476, 0.6633], ["O", 0.8324, 0.1652, 0.9605], ["O", 0.2325, 0.5694, 0.8478], ["Sr", 0.8153, 0.4341, 0.7344], ["N", 0.314, 0.1327, 0.6482], ["O", 0.6444, 0.3643, 0.6932], ["O", 0.8373, 0.6878, 0.9609], ["O", 0.3293, 0.6419, 0.7775], ["N", 0.3487, 0.646, 0.6416], ["Hf", 0.7732, 0.741, 0.789], ["Hf", 0.3427, 0.4801, 0.6607], ["O", 0.8018, 0.2436, 0.8441], ["Hf", 0.1697, 0.6847, 0.713], ["Hf", 0.855, 0.2533, 0.8831], ["Hf", 0.5296, 0.4187, 0.7729], ["O", 0.2619, 0.3173, 0.6926], ["O", 0.4972, 0.4714, 0.64], ["Hf", 0.7012, 0.029, 0.9344], ["O", 0.2095, 0.7529, 0.8946], ["N", 0.3606, 0.5065, 0.9095], ["Hf", 0.2574, 0.948, 0.8705], ["O", 0.6563, 0.8434, 0.6376], ["O", 0.9472, 0.4727, 0.8884], ["Sr", 0.4173, 0.2373, 0.7099], ["N", 0.3503, 0.1819, 0.9598], ["O", 0.7851, 0.6506, 0.6873], ["N", 0.6839, 0.854, 0.9575], ["N", 0.9849, 0.9861, 0.6413], ["Hf", 0.256, 0.4358, 0.873], ["O", 0.5551, 0.2713, 0.7497], ["O", 0.6489, 0.3349, 0.9612], ["Hf", 0.0422, 0.0996, 0.8896], ["Hf", 0.3409, 0.8387, 0.9315], ["Sr", 0.113, 0.4757, 0.9317], ["Hf", 0.384, 0.5619, 0.7418], ["Hf", 0.4923, 0.1074, 0.7775], ["O", 0.3603, 0.8329, 0.6917], ["Hf", 0.9804, 0.6919, 0.6638], ["O", 0.9984, 0.5508, 0.6365], ["O", 0.4264, 0.0825, 0.8522], ["O", 0.814, 0.64, 0.6362], ["Sr", 0.9455, 0.357, 0.6636], ["Sr", 0.6587, 0.8271, 0.8672], ["O", 0.5537, 0.7624, 0.7418], ["Hf", 0.1887, 0.8142, 0.7875], ["O", 0.9534, 0.5205, 0.8267], ["O", 0.5508, 0.5141, 0.7327], ["N", 0.5101, 0.0094, 0.9566], ["O", 0.3614, 0.4121, 0.8412], ["Hf", 0.387, 0.5781, 0.8131], ["N", 0.2549, 0.9984, 0.765], ["O", 0.8246, 0.8095, 0.8313], ["Hf", 0.3279, 0.3505, 0.9418], ["N", 0.1785, 0.3449, 0.9617], ["O", 0.7431, 0.9112, 0.7861], ["Sr", 0.7956, 0.0179, 0.7354]]}, "definitions": "The barrier for holes is the channel's valence edge less the insulator's, and that for electrons is the insulator's conduction edge less the channel's. By our own rule, the glass's valence edge passes over one filled level for every 20 anions, which in oxides usually puts it 0.2 to 0.7 eV under the highest, and with nitrogen can put it further. Its conduction edge passes over up to as many empty levels that are spread over fewer than ten atoms.", "run_times": ["r²SCAN and HSE06 on the channel's crystal (4 atoms): 11 s on 16 vCPUs (Intel Xeon).", "melt, quench and vibrations of the glass with PET-MAD, 6 runs (103 atoms): 1,780 to 2,377 s each on 4 vCPUs (AMD EPYC).", "r²SCAN relaxation of the glass in the DFT code, 6 runs (103 atoms): 278 to 974 s each on 16 vCPUs (AMD EPYC, Intel Xeon).", "levels of the glass in the DFT code, once with HSE06 and twice with dielectric-dependent PBE0, 6 runs (103 atoms): 514 to 1,529 s each on 16 vCPUs (AMD EPYC, Intel Xeon).", "melt and quench of the insulator on the channel with PET-MAD, 10 runs (284 atoms): 1,105 to 1,804 s each on 16 vCPUs (AMD EPYC, Intel Xeon).", "r²SCAN relaxation of the stack in the DFT code, 10 runs (374 atoms): 519 to 930 s each on 16 vCPUs (AMD EPYC, Intel Xeon)."]}